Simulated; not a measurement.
{"formula": "CaSe", "space_group": "Fm-3m", "property": "the optical frequencies, with the atoms that move in each", "method": {"name": "lattice dynamics at Γ, starting from the crystal as relaxed in r²SCAN+D4", "program": "our DFT code", "run_in": "r²SCAN+D4", "as_run": ["Our DFT code calculated the vibrations at Γ from displacements in r²SCAN+D4, for the relaxed crystal."], "in_general": "The harmonic frequencies at the zone centre of the primitive cell are calculated in the ground state's own method and magnetic order, for a metal or an insulator. They leave out the longitudinal shift, anharmonicity and the rest of the zone, so they can't show that a crystal is stable. Against 15 or more crystals' measurements, r²SCAN's and HSE06's highest frequency was typically 2 or 3% off, more if soft. Our DFT code gives the force constants, or VASP the forces on displaced atoms, from which our own scripts take them. The scripts impose the crystal's symmetry and the acoustic sum rule, and find the modes."}, "notes": ["Our DFT code calculated the vibrations at Γ from displacements in r²SCAN+D4, for the relaxed crystal."], "values": {"lowest_optical_vibration_at_Γ_in_cm⁻¹": 183, "highest_vibration_at_Γ_without_the_longitudinal_shift_in_cm⁻¹": 183}, "structure": {"cell": {"a": 5.917}, "sites": [["Ca", "4a", 0, 0, 0], ["Se", "4b", 0.5, 0.5, 0.5]], "relaxed_in": "r²SCAN+D4", "starting_structure": "a measured one from the Crystallography Open Database"}, "notes_on_the_results": {"notes": ["Optical vibrations at Γ in cm⁻¹: 183 (×3). Its kinetic energy is 66% Ca and 34% Se. In a polar crystal these are the transverse frequencies.", "Each element's frequency in cm⁻¹, if one of its atoms moved in every primitive cell, all in step, with the other atoms held, as a root mean square over sites and directions: Ca 149 and Se 106. The root mean square of all the frequencies at Γ, with the three acoustic ones as zero, is 129 cm⁻¹."]}, "run_times": {"this_calculation": ["Our DFT code, r²SCAN+D4 finite-difference Γ-point phonons with their ground state (2 atoms, 6×6×6 k-mesh): 5 s on 4 vCPUs (Intel Xeon)."]}}